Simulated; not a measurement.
{"formula": "C18H16FNO", "space_group": "P2_1", "property": "Bader charges", "method": {"name": "r²SCAN+rVV10, with Bader's analysis of the density", "program": "our DFT code", "known_error": "In our tests on over 100 crystals, our DFT code's and VASP's mean charges of an element differed by 0.01 e in the median, and by about 0.3 e at most, in perchlorates, where our DFT code's match a calculation with all the electrons."}, "notes": ["Sites are numbered by element in the order of the structure's list, and are given only where an element's atoms differ by 0.05 e or more.", "A Bader charge is not an oxidation state: in a salt it's usually smaller, and in an alloy it also counts how the atoms share the space.", "Our own script averages the atoms' charges, and gives any maximum of the density on a bond between two like atoms of a non-metal or metalloid to those atoms.", "The remaining notes are on the crystal's structure and ground state.", "In a crystal of molecules, the gap in r²SCAN+rVV10 was typically 35 to 45% narrower than by G₀W₀ in our tests."], "values": {"mean_charges_e": {"C": 0.06, "H": 0.06, "O": -0.74, "N": -0.57, "F": -0.7}, "charges_of_unlike_sites_e": {"C1": -0.06, "C2": -0.05, "C3": -0.04, "C4": 0.32, "C5": 0.44, "C6": -0.02, "C7": -0.05, "C8": -0.05, "C9": 0.0, "C10": -0.05, "C11": -0.04, "C12": 0.32, "C13": -0.01, "C14": -0.05, "C15": 0.45, "C16": -0.01, "C17": -0.01, "C18": 0.0, "H1": 0.05, "H2": 0.04, "H3": 0.04, "H4": 0.07, "H5": 0.06, "H6": 0.06, "H7": 0.05, "H8": 0.06, "H9": 0.07, "H10": 0.03, "H11": 0.04, "H12": 0.05, "H13": 0.09, "H14": 0.06, "H15": 0.05, "H16": 0.09}, "mean_basin_volumes_Å3": {"C": 10.3, "H": 6.7, "O": 12.7, "N": 11.0, "F": 16.7}}, "structure": {"cell": {"a": 10.098, "b": 5.226, "c": 12.772, "beta": 90.1}, "sites": [["C", "2a", 0.0062, 0, 0.2284], ["C", "2a", 0.0422, 0.0174, 0.1279], ["C", "2a", 0.0622, 0.8536, 0.6468], ["C", "2a", 0.1069, 0.647, 0.7273], ["C", "2a", 0.1237, 0.7623, 0.5443], ["C", "2a", 0.1548, 0.888, 0.0797], ["C", "2a", 0.2087, -0.0142, 0.9868], ["C", "2a", 0.2117, 0.6677, 0.1234], ["C", "2a", 0.2577, 0.8822, 0.5212], ["C", "2a", 0.3183, 0.8709, 0.9409], ["C", "2a", 0.3216, 0.5546, 0.0777], ["C", "2a", 0.3288, 0.5795, 0.6634], ["C", "2a", 0.36, 0.7831, 0.5967], ["C", "2a", 0.3756, 0.6558, 0.9864], ["C", "2a", 0.4191, 0.2723, 0.335], ["C", "2a", 0.4241, 0.4722, 0.7287], ["C", "2a", 0.4477, 0.0685, 0.2697], ["C", "2a", 0.4886, 0.88, 0.5982], ["H", "2a", 0.0139, 0.6444, 0.9231], ["H", "2a", 0.0456, 0.3569, 0.3592], ["H", "2a", 0.0626, 0.8843, 0.2836], ["H", "2a", 0.0557, 0.7786, 0.4783], ["H", "2a", 0.0973, 0.0435, 0.669], ["H", "2a", 0.1644, 0.1543, 0.9513], ["H", "2a", 0.1646, 0.7304, 0.7909], ["H", "2a", 0.169, 0.5831, 0.1931], ["H", "2a", 0.2509, 0.0909, 0.5249], ["H", "2a", 0.2881, 0.8329, 0.4413], ["H", "2a", 0.3594, 0.948, 0.8691], ["H", "2a", 0.3643, 0.3843, 0.1124], ["H", "2a", 0.3714, -0.0143, 0.2204], ["H", "2a", 0.3969, 0.3116, 0.7778], ["H", "2a", 0.4611, 0.566, 0.9509], ["H", "2a", 0.4833, 0.5365, 0.4528], ["O", "2a", 0.1434, 0.4905, 0.5618], ["N", "2a", 0.1969, 0.4759, 0.6661], ["F", "2a", 0.2945, 0.3676, 0.335]], "relaxed_in": "r²SCAN+rVV10", "starting_structure": "a measured one from the Crystallography Open Database"}, "ground_state": {"method": "r²SCAN+rVV10", "program": "our DFT code", "energy_above_hull_meV_per_atom": 263, "magnetic_order": "none"}, "run_times": {"this_property": ["Our DFT code, r²SCAN+rVV10 single point with Bader charges (74 atoms, 60 k-points): 24 s on 16 vCPUs (AMD EPYC)."]}}